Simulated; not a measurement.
{"material": "amorphous B₅₃C₂₆H₁₆Si₅ at 2.004 g/cm³", "nominal_atomic_percent": {"B": 53.0, "C": 26.0, "H": 16.0, "Si": 5.0}, "how_its_cells_were_made": "Learned potentials (NEPs) cooled 6 melts of about 114 atoms (starting temperature 3000 to 3300 K) at 6.6 to 120 K/ps, at the stated density. Of several coolings of each, the amorphous one of lowest energy was annealed by the learned potential PET-MAD. The amorphous ones were 6 from NEP89. VASP, in r²SCAN+rVV10 without spin, then relaxed each glass's atoms at 0 K. Springs hindered gas molecules from forming while it was hot. The density is an input. So fast a quench leaves far more dangling bonds than a real film has, and the composition may really crystallise or unmix.", "cell": "Number 5 of 6. One cell's values scatter about the glass's.", "atoms_in_the_cell": {"B": 61, "C": 30, "H": 19, "Si": 5}, "structure": {"method": "A learned potential's quench, last relaxed in r²SCAN+rVV10 by our DFT code.", "cubic_cell_side_angstrom": 9.923, "positions_angstrom": {"B": [[5.17, 4.17, 7.14], [9.87, 1.84, 6.84], [8.33, 1.32, 3.87], [9.91, 4.86, 0.33], [4.54, 2.28, 0.68], [4.64, 2.04, 8.85], [8.82, 7.13, 8.39], [1.72, 6.7, 0.88], [0.04, 0.05, 2.18], [1.25, 2.69, 8.75], [6.25, 5.1, 5.96], [7.11, 1.91, 8.55], [4.81, 4.83, 8.57], [5.65, 7.6, 8.59], [3.98, 7.69, 9.15], [9.43, 4.06, 5.21], [1.97, 1.21, 8.58], [6.84, 8.69, 9.79], [0.63, 7.56, 3.32], [1.8, 8.73, 0.52], [8.21, 2.74, 2.76], [5.12, 8.71, 0.01], [5.87, 2.86, 7.89], [2.19, 7.86, 2.09], [2.91, 9.17, 5.86], [2.37, 4.19, 2.37], [8.29, 3.03, 9.35], [1.75, 4.3, 7.41], [0.4, 2.58, 5.4], [2.64, 0.26, 0.04], [7.89, 1.52, 0.08], [3.78, 3.59, 9.53], [4.39, 0.58, 9.88], [2.29, 4.77, 4.32], [8.86, 2.15, 1.26], [3.42, 4.19, 7.81], [7.69, 1.15, 2.14], [8.42, 5.54, 8.02], [6.72, 6.85, 6.23], [0.51, 7.65, 8.5], [1.37, 3.58, 0.37], [0.69, 4.3, 8.76], [1.69, 0.09, 3.65], [7.55, 0.2, 9.04], [1.13, 4.23, 5.8], [1.6, 1.75, 0.63], [2.99, 2.58, 8.2], [0.63, 5.34, 4.5], [6.38, 5.63, 3.65], [4.53, 3.57, 3.82], [9.4, 7.48, 0.28], [6.06, 3.42, 5.94], [3.53, 0.59, 8.31], [5.98, 9.88, 0.73], [6.12, 1.35, 4.42], [9.25, 2.88, 4.07], [3.27, 1.33, 1.17], [2.14, 5.61, 8.56], [7.67, 8.45, 8.22], [7.8, 4.19, 5.92], [4.34, 7.65, 1.21]], "C": [[7.62, 5.98, 2.78], [0.5, 1.32, 8.12], [0.98, 6.42, 2.3], [5.0, 6.28, 9.09], [2.73, 5.73, 0.19], [7.89, 7.51, 9.76], [2.76, 4.3, 0.77], [8.94, 4.39, 8.99], [0.45, 8.62, 9.74], [6.28, 0.52, 2.12], [0.19, 6.27, 0.96], [3.73, 7.84, 2.69], [1.11, 8.94, 2.75], [8.64, 0.09, 2.93], [5.12, 4.88, 3.11], [2.98, 8.07, 8.07], [0.24, 1.19, 1.14], [7.45, 1.03, 5.19], [4.04, 6.47, 0.29], [0.23, 6.91, 4.67], [5.59, 0.42, 3.31], [6.44, 7.99, 7.27], [5.89, 6.38, 4.98], [7.58, 5.59, 6.68], [1.36, 5.17, 3.0], [2.76, 0.31, 4.72], [1.87, 7.07, 7.83], [5.3, 2.63, 4.82], [2.98, 3.42, 3.64], [3.18, 9.27, 7.34]], "H": [[5.94, 8.87, 6.84], [8.23, 9.09, 3.33], [5.04, 4.76, 2.03], [0.28, 3.82, 1.14], [3.28, 0.77, 2.3], [8.54, 5.54, 3.16], [5.48, 2.68, 1.29], [2.86, 8.03, 5.43], [1.68, 6.94, 6.76], [7.61, 9.9, 5.45], [4.52, 2.05, 5.36], [9.06, 6.94, 4.74], [7.33, 3.53, 2.8], [3.09, 5.7, 4.84], [7.49, 5.57, 1.77], [0.54, 7.44, 5.56], [7.77, 7.06, 2.71], [7.33, 6.59, 0.02], [1.31, 1.25, 3.23]], "Si": [[9.62, 0.32, 9.45], [2.08, 2.07, 4.5], [4.33, 6.38, 3.89], [7.82, 2.15, 6.65], [3.98, 9.56, 3.38]]}}, "density": {"method": "It's an input.", "g_per_cm3": 2.0}, "pressure": {"method": "The static pressure at that density, in r²SCAN+rVV10 by our DFT code.", "known_error": "It was within 1.5 GPa of VASP's in 19 films. It depends on the quench, and isn't a prediction of a deposited film's stress.", "gpa": -1.7}, "thermal_conductivity": {"method": "Calculated by the harmonic theory of Allen and Feldman, in r²SCAN+rVV10 without spin, by our plane-wave PAW DFT code. That relaxed the cell's atoms again at its volume, to 0.003 eV/Å, and found its force constants by perturbation theory, at 500 eV and the k-point (¼, ¼, ¼). They were interpolated to 4×4×4 wavevectors. The long-ranged forces of the Born charges are left out in this cell, where the filled and empty levels at that k-point, which may be a defect's, lie within 0.5 eV, and the levels there are smeared by 0.05 eV. A mode's diffusivity sums its couplings to the others by the heat flux, and we gave that sum's delta function a Gaussian's standard deviation of 2 meV, which is four spacings of the lower half of the modes. The modes have Bose–Einstein statistics, and the structure is frozen at every temperature. Anharmonicity, the long free paths of sound waves, any electrons' heat and a film's interfaces are left out.", "known_error": "It failed its check, and can read far too low. For 17 films of silicon nitride, silicon and carbon at room temperature, it gave a median 0.7 of the measured value, and 0.4 to 1.0 for eight in ten. It told them apart no better than one constant does. Hydrogenated silicon came out at a third of the measured value, and a bulk diamond-like carbon at under a tenth. Three carbon films read 0.8 to 1.5 at room temperature, and 0.4 to 0.9 at 100 K.", "cautions": ["Some of these results are doubtful; see the notes after them."], "at_300_k_w_per_m_k": 1.13, "along_x_y_and_z_at_300_k_w_per_m_k": [1.14, 1.21, 1.02], "by_temperature_w_per_m_k": {"100 K": 0.399, "150 K": 0.648, "200 K": 0.85, "250 K": 1.01, "300 K": 1.13, "400 K": 1.29, "500 K": 1.39, "600 K": 1.45}, "notes_on_the_results": {"cautions": ["In this cell, halving or doubling the Gaussian changes the value at 100 K by 21%."]}}, "run_times": ["r²SCAN+rVV10 relaxation, perturbation theory and Allen–Feldman sums in our DFT code (115 atoms): 382 s on 16 vCPUs (AMD EPYC)."]}